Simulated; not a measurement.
{"formula": "Sc3Mn2Ga6", "space_group": "Pnma", "property": "plasma frequency and Fermi velocity", "method": {"name": "r²SCAN", "program": "The DFT code and BoltzTraP2 26.3.1", "known_error": "In our tests on 28 metals, its plasma frequencies missed the measured ones by 13% in the median and were mostly too high, most of all in the magnets Fe and FeSn, at 1.7 and 2.6 times the measured."}, "notes": ["The sums over the Fermi surface are at 300 K, without spin–orbit coupling, averaged over magnetic domains. The plasma frequency is Drude's, unscreened. All electrons are taken to have one mean free path λ, which isn't calculated. Correlations that make electrons heavier are left out.", "These are the figures of the magnetic order that is given, and can change much with that order.", "The remaining notes are on the crystal's structure and ground state.", "r²SCAN can give a metal moments that are too large, or that the real one lacks, and can choose the wrong order."], "caution": "Some of these results are doubtful; see the notes after them.", "structure": {"cell": {"a": 8.059, "b": 8.511, "c": 10.767}, "sites": [["Sc", "4c", 0.0494, 0.25, 0.0677], ["Sc", "8d", 0.0621, 0.5567, 0.6419], ["Mn", "4c", 0.1411, 0.25, 0.7668], ["Mn", "4c", 0.189, 0.25, 0.5165], ["Ga", "4c", 0.2246, 0.25, 0.284], ["Ga", "4c", 0.4003, 0.25, 0.9197], ["Ga", "8d", 0.114, 0.5827, 0.1502], ["Ga", "8d", 0.2043, 0.005, 0.9147]], "relaxed_in": "r²SCAN", "starting_structure": "a measured one from the Crystallography Open Database"}, "values": {"plasma_frequency_eV": 0.97, "rms_fermi_velocity_1e5_m_per_s": 1.21, "resistivity_times_mean_free_path_1e-16_ohm_m2": 68.8, "lowest_plasma_frequency_eV": 0.86, "highest_plasma_frequency_eV": 1.09, "resistivity_times_mean_free_path_along_best_axis_1e-16_ohm_m2": 57.1, "resistivity_times_mean_free_path_along_worst_axis_1e-16_ohm_m2": 85.4}, "ground_state": {"method": "r²SCAN", "program": "dft", "energy_above_hull_meV_per_atom": 4, "magnetic_order": "antiferromagnetic", "kind_of_order_is_decided_in_this_method": false}, "notes_on_the_results": {"notes": ["The plasma frequency is 1.09 eV along a, 0.95 along c and 0.86 along b, with a root mean square of 0.97. On their own k-mesh, these sums have 0.42 states per eV and atom at the Fermi level.", "The resistivity times λ is 57.1 × 10⁻¹⁶ Ω m² along a, 69.4 along c and 85.4 along b, with a harmonic mean of 68.8.", "These figures aren't quite converged: between the two densest k-meshes that were used, the lowest, the middle and the highest plasma frequency differ by 0.02, 0.06 and 0.07 eV, and their root mean square by 6%.", "A check of the slopes at some points suggests that the interpolation makes the plasma frequency about 5% too low.", "The remaining notes are on the crystal's structure and ground state.", "The magnetic order is undecided, since the lowest states are too close to rank with confidence.", "In its magnetic order, a distortion shifts atoms by up to 0.02 Å, which is averaged out in the structure that is given."]}, "run_times": {"this_property": ["r²SCAN single point with band energies, 18 runs (88 atoms, 72 k-points, spin-polarised): from 5.7 min (bands at 20 k-points) to 29 min (bands at 160 k-points) on 16 vCPUs (AMD EPYC), summing to 4.9 h.", "BoltzTraP2, band interpolation and Boltzmann transport, 5 runs (88 atoms, 52 bands): from 3 s (20 irreducible k-points) to 19 s (832 irreducible k-points) on 4 vCPUs (AMD EPYC), summing to 37 s.", "Together these used 79 vCPU-hours."]}}